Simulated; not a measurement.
{"formula": "LiCdGaF6", "space_group": "P-31c", "property": "effective masses", "method": {"name": "r²SCAN without spin–orbit coupling or phonons, as the bare bands' conductivity masses, averaged over each edge's carriers at 300 K", "program": "The DFT code and BoltzTraP2 26.3.1", "known_error": "In our tests against HSE06 with spin–orbit coupling, r²SCAN's mean masses were 8% off for the electrons of 12 semiconductors and 13% off for the holes of nine, which were mostly too light."}, "notes": ["A carrier's mass is the harmonic mean over directions.", "The distance to the next band is the least at one k-point, among the states within 0.1 eV of the edge.", "Coordinates of k are in the reciprocal axes of the conventional cell.", "The remaining notes are on the crystal's structure and ground state.", "The gap of a halide in r²SCAN is typically 25 to 35% too narrow, by our tests."], "values": {"electron_mass_mₑ": 0.54, "electron_masses_by_direction_mₑ": {"in the ab plane": 0.55, "along c": 0.52}, "electron_density_of_states_mass_mₑ": 0.53, "effective_density_of_conduction_states_at_300_K_per_cm3": 9.7e+18, "conduction_bottom_at": "Γ", "distance_to_the_next_conduction_band_eV": 1.55, "hole_mass_mₑ": 2.2, "hole_masses_by_direction_mₑ": {"in the ab plane": 2.6, "along c": 1.7}, "hole_density_of_states_mass_mₑ": 13, "effective_density_of_valence_states_at_300_K_per_cm3": 1.1e+21, "valence_top_at": "near k = (0.33, 0.33, 0.31)", "distance_to_the_next_valence_band_eV": 0.0}, "structure": {"cell": {"a": 5.065, "c": 9.536}, "sites": [["Li", "2c", "1/3", "2/3", 0.25], ["Cd", "2b", 0, 0, 0], ["Ga", "2d", "2/3", "1/3", 0.25], ["F", "12i", 0.0158, 0.3653, 0.639]], "relaxed_in": "r²SCAN", "starting_structure": "a calculated one from the Alexandria database"}, "ground_state": {"method": "r²SCAN", "program": "dft", "energy_above_hull_meV_per_atom": 0, "magnetic_order": "none"}, "notes_on_the_results": {"notes": ["The valence band comes within 0.02 eV of its top at a point near k = (0.28, 0.28, 0.38) too.", "Two bands meet at the valence top, to within 5 meV."]}, "run_times": {"this_property": ["r²SCAN single point with band energies, 2 runs (18 atoms, 48 k-points): 11 s (bands at 1 k-point) and 29 s (bands at 40 k-points) on 4 vCPUs (Intel Xeon).", "r²SCAN single point with band energies, 4 runs (18 atoms, 48 k-points): from 18 s (bands at 266 k-points) to 25 s (bands at 260 k-points) on 16 vCPUs (Intel Xeon), summing to 84 s.", "BoltzTraP2, band interpolation and Boltzmann transport (18 atoms, 7 bands, 530 irreducible k-points): 9 s on 4 vCPUs (AMD EPYC).", "Together these used 26 vCPU-minutes."]}}